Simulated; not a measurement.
{"formula": "Y3MnNi8", "space_group": "R3m", "property": "plasma frequency and Fermi velocity", "method": {"name": "r²SCAN", "program": "The DFT code and BoltzTraP2 26.3.1", "known_error": "In our tests on 28 metals, its plasma frequencies missed the measured ones by 13% in the median and were mostly too high, most of all in the magnets Fe and FeSn, at 1.7 and 2.6 times the measured."}, "notes": ["BoltzTraP2 interpolated the bands from 132 irreducible k-points. The sums over the Fermi surface are at 300 K, without spin–orbit coupling. The plasma frequency is Drude's, unscreened. All electrons are taken to have one mean free path λ, which isn't calculated. Correlations that make electrons heavier are left out.", "These are the figures of the magnetic order that is given, and can change much with that order.", "The remaining notes are on the crystal's structure and ground state.", "r²SCAN can give a metal moments that are too large, or that the real one lacks, and can choose the wrong order."], "values": {"plasma_frequency_eV": 2.76, "rms_fermi_velocity_1e5_m_per_s": 2.74, "resistivity_times_mean_free_path_1e-16_ohm_m2": 19.1, "lowest_plasma_frequency_eV": 2.72, "highest_plasma_frequency_eV": 2.78, "resistivity_times_mean_free_path_along_best_axis_1e-16_ohm_m2": 18.8, "resistivity_times_mean_free_path_along_worst_axis_1e-16_ohm_m2": 19.7, "spin_polarisation_of_current_percent": -9}, "structure": {"cell": {"a": 4.951, "c": 24.34}, "sites": [["Y", "3a", 0, 0, 0], ["Y", "3a", 0, 0, 0.1284], ["Y", "3a", 0, 0, 0.5129], ["Mn", "3a", 0, 0, 0.6346], ["Ni", "3a", 0, 0, 0.3171], ["Ni", "3a", 0, 0, 0.8175], ["Ni", "9b", 0.1681, 0.8319, 0.3993], ["Ni", "9b", 0.168, 0.832, 0.9025]], "relaxed_in": "r²SCAN", "starting_structure": "a calculated one from the Alexandria database"}, "ground_state": {"method": "r²SCAN", "program": "dft", "energy_above_hull_meV_per_atom": 14, "magnetic_order": "ferromagnetic"}, "notes_on_the_results": {"notes": ["The plasma frequency is 2.78 eV in the ab plane and 2.72 along c, with a root mean square of 2.76.", "The resistivity times λ is 18.8 × 10⁻¹⁶ Ω m² in the ab plane and 19.7 along c, with a harmonic mean of 19.1.", "The mean plasma frequency is 1.86 eV for the majority spin and 2.04 eV for the minority spin, which add in squares. In these sums the two spins have 0.15 and 0.41 states per eV and atom, with root-mean-square velocities of 3.58 and 2.36 × 10⁵ m/s. With one relaxation time, the current's spin polarisation is 9%, in favour of the minority spin."]}, "run_times": {"this_property": ["r²SCAN single point with band energies, 3 runs (12 atoms, 784 k-points, spin-polarised): from 33 s (bands at 58 k-points) to 79 s (bands at 320 k-points) on 16 vCPUs (AMD EPYC), summing to 2.6 min.", "BoltzTraP2, band interpolation and Boltzmann transport, 2 runs (12 atoms, 20 bands): 4 s (58 irreducible k-points) and 6 s (132 irreducible k-points) on 4 vCPUs (AMD EPYC).", "Together these used 43 vCPU-minutes."]}}